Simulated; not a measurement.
{"formula": "FeCo2Ge2", "space_group": "Pmma", "property": "phonon-limited electrical resistivity", "method": {"name": "Harmonic phonons and their coupling to each spin's electrons by linear response in PBEsol, without spin–orbit coupling, and then the Boltzmann equation with the spins held in the ground state's order, whose result our own script scales to the converged plasma energies", "program": "dft", "known_error": "It leaves out magnons and disorder of the spins, and in our tests it gave 0.24 to 0.79 times the measured resistivities of seven magnets that are ordered at 300 K, and Fe's current a polarisation of 21%, against 77% measured in a film (arXiv:2412.20531)."}, "notes": ["The mesh of phonons stands for a supercell 11 Å wide.", "The resistivity that is given without an axis is the inverse of the conductivity's mean over directions, any mean free path is a mean too, and each plasma energy a root mean square.", "Magnons and disorder of the spins are left out. They add to the resistivity and mix the two spins' currents, the more so the nearer the ordering temperature is, which isn't calculated here.", "A magnet's phonons are interpolated plainly, with no correction from the mesh for the Fermi surface, which can put λ a fifth or more off.", "These numbers are for spins that are held in order, which can itself make directions differ. If the real crystal orders only below 300 K, or not at all, then at 300 K its current isn't polarised, and any disordered moments may scatter more than the phonons do.", "It's in PBEsol since we don't run r²SCAN's linear response on magnets.", "The remaining notes are on the crystal's structure and ground state.", "r²SCAN puts the magnetic metals Cr, Fe and Co too low in energy beside many of their compounds, so one that has been made can seem unstable, most of all where that element is among its competing phases.", "r²SCAN can give a metal moments that are too large, or that the real one lacks, and can choose the wrong order."], "caution": "Some of these results are doubtful; see the notes after them.", "values": {"resistivity_300K_microohm_cm": 30, "resistivity_by_axis_300K_microohm_cm": {"a": 67, "b": 13, "c": 90}, "current_weighted_mean_free_path_300K_nm": 5.2, "currents_spin_polarisation_towards_the_majority_percent": 35, "largest_size_of_that_polarisation_along_any_direction_percent": 51, "carriers_by_spin": {"majority": {"plasma_energy_eV": 2.6, "states_at_fermi_level_per_eV_per_atom": 0.42, "electron_phonon_coupling_lambda": 0.34, "transport_electron_phonon_coupling": 0.28}, "minority": {"plasma_energy_eV": 2.3, "states_at_fermi_level_per_eV_per_atom": 0.46, "electron_phonon_coupling_lambda": 0.5, "transport_electron_phonon_coupling": 0.46}}}, "structure": {"cell": {"a": 4.974, "b": 3.788, "c": 6.719}, "sites": [["Fe", "2a", 0, 0, 0], ["Co", "2d", 0, 0.5, 0.5], ["Co", "2f", 0.25, 0.5, 0.165], ["Ge", "2e", 0.25, 0, 0.3828], ["Ge", "2f", 0.25, 0.5, 0.8044]], "relaxed_in": "r²SCAN", "starting_structure": "a calculated one from the Alexandria database"}, "ground_state": {"method": "r²SCAN", "program": "dft", "energy_above_hull_meV_per_atom": 110, "magnetic_order": "ferromagnetic", "kind_of_order_is_decided_in_this_method": false}, "notes_on_the_results": {"notes": ["The values aren't for the structure given, but for the one to which it relaxes again in PBEsol, where its volume is 2.8% smaller. The moments within its atoms' spheres are 37% below the ground state's, and its net moment is 2.38 μB per formula unit, against the ground state's 3.61.", "The current is shared between the spins by Ziman's formula, as if only phonons scattered, and no collision flipped a spin. Its polarisation is then +35% in the mean over directions, and runs from −16% to +51% with the direction.", "Any mean free path isn't scaled to the converged plasma energies, and its convergence wasn't checked. With an eighth of the points on the mesh for the Fermi surface, the resistivity differs by up to 4%. For a spin that carries much of the current, the density of states on the mesh for the Fermi surface is 4% below the converged one, so λ is probably about as much too low. The phonons' own mesh wasn't refined. At q = (0, 0, 0.5), q = (0, 0.5, 0), q = (0, 0.5, 0.5), q = (0.5, 0, 0.5), q = (0.5, 0.5, 0) and q = (0.5, 0.5, 0.5) in the reciprocal axes of the cell that is given, where a distortion would double the primitive cell, the phonons are merely interpolated, so an instability there could be missed.", "The remaining notes are on the crystal's structure and ground state.", "The magnetic order is undecided, since the lowest states are too close to rank with confidence."]}, "run_times": {"this_property": ["PBEsol single point, 2 runs (10 atoms, spin-polarised): 11 s (72 k-points) and 71 s (756 k-points) on 4 vCPUs (Intel Xeon).", "PBEsol relaxation (10 atoms, 280 k-points, spin-polarised, 5 steps): 11 s on 16 vCPUs (AMD EPYC).", "PBEsol DFPT electron–phonon coupling with its ground state and Boltzmann resistivity (10 atoms, 324 k-points, 12-point q-mesh, 6,144-point fine k- and q-mesh, spin-polarised): 1.8 h on 60 vCPUs (Intel Xeon).", "Together these used 106 vCPU-hours."]}}